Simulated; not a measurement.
{"material": "amorphous SiO₂/largely crystalline HfO₂ with an oxide layer of 75% Te and 25% Sr", "family": "dipole layers between amorphous silica and largely crystalline hafnia", "design": {"dopant": "Sr", "codopant": "Te", "share": 75}, "added_cations_1e14_per_cm2": {"Sr": 1.81, "Te": 5.44}, "method": "Learned potentials made this structure. NEP89 quenched the two films, and PET-MAD relaxed them, and then, with every mass set to 25 u, melted the middle of the stack at 5000 K, held it at 3200 K for 4.5 ps, cooled it to 1400 K in 9 ps and then to 100 K, and relaxed it. r²SCAN at 500 eV (PAW, Γ point, dipole correction) then relaxed it for up to 12 steps, towards 0.12 eV/Å. Atoms tagged 0 stayed where the potentials put them, and those tagged 2 moved as one body. The undoped stacks' and crystalline oxides' values were calculated beforehand in the DFT code, with the same PAW files. A threshold shift is the vacuum step of a blank, which is the same stack with a layer of HfO₂, less this stack's.", "check_against_measurements": "This method missed its check: for six elements, differences between mean shifts were 0.32 V off, where 0.25 was allowed and predicting no change gives 0.44. That supports a large change's direction, and not its size. The other quantities are unchecked. Measured with Sr alone, in other stacks: the most negative of five caps of unknown dose (Kirsch et al., Applied Physics Letters, 2008), whose shifts were 0.25 to 0.6 V in size (Sivasubramani et al., VLSI Symposium 2007). No measured shift was compared for Te.", "limits": "There is no silicon channel, gate metal or fixed charge, and the layer was put at the interface by hand. The potentials have no explicit long-range electrostatics. PET-MAD's energies favour large dipoles more than r²SCAN's do, so it probably exaggerates differences between layers. The slab's free faces can set its gap. The melt's height is fixed by an assumed volume for each oxide, which the added thickness mostly repeats.", "note": "This is one small glass. Its step scatters from glass to glass by 0.6 to 1.2 V, depending on the layer, so only the mean of many is a prediction. A state's shares are as the DFT code divides it among the atoms, and another division would give other shares.", "zero_of_the_shifts": "The blank only adds HfO₂ to HfO₂, which should shift nothing, yet its vacuum step lies 0.26 ± 0.05 V from that of the stack with no layer, for an unknown cause. So the zero of these shifts is unsure by about that much, and those from the blank were mostly more negative than the measured ones.", "threshold_shift_of_all_cells_V": {"mean": -0.873, "standard_error": 0.079, "cells": 127, "mean_from_the_stack_with_no_layer": -0.61}, "r2SCAN": {"vacuum_step_hafnia_less_silica_eV": 0.231, "slab_gap_eV": 2.497, "highest_filled_state_shares": {"O": 0.95, "Si": 0.0, "Hf": 0.05, "Te": 0.0, "Sr": 0.0}, "lowest_empty_state_shares": {"O": 0.45, "Si": 0.03, "Hf": 0.0, "Te": 0.52, "Sr": 0.0}, "threshold_shift_V": -1.856, "largest_force_left_eV_per_angstrom": 0.097, "dopants": {"Sr": {"effective_coordination_number": 6.03, "oxygen_bond_angstrom": 2.511, "share_of_its_oxygens_on_Si": 0.38, "share_of_its_oxygens_on_Hf": 0.77}, "Te": {"effective_coordination_number": 3.27, "oxygen_bond_angstrom": 1.934, "share_of_its_oxygens_on_Si": 0.4, "share_of_its_oxygens_on_Hf": 0.65}}, "Si_O_Si_bridges": 39, "oxygens_on_one_Si": 19, "O_O_bonds": 0}, "structure_from_the_learned_potentials": {"cell_angstrom": [10.5, 10.5, 30.0], "elements": "O Si O O O O O O O O O O O Si Si Si O O Si Si O O O O Si Si O Si Si O Si O Si O O O O Si O Si Si O O O Si O O O O O Si O O O O O O O Si O Si O Si O O Si Si Si Si O O O O Hf O O O Hf O O O Hf O O Hf O O Hf Hf O O Hf O O O O Hf O O O O Hf Hf O Hf O Hf Hf O Hf O O O Hf O O Hf O O Hf O O O Hf Hf O Hf O O O O Hf Hf O O Hf O O O O O Hf O O Te Sr Te Te O Sr Te O O O O O O O Te Te O O O O O O", "tags": "1001100011101111001100100000111001101100011111010110100111100001110011001211212221112211222111111221212222212112122211212211211122122112211122211111111111111111111111", "positions_angstrom": [[0.052, 3.086, 15.394], [8.002, 7.991, 6.145], [7.133, 3.147, 7.516], [7.929, 6.526, 9.525], [0.736, 4.391, 9.678], [8.863, 3.274, 5.608], [6.727, 7.056, 5.759], [1.797, 2.548, 8.595], [8.041, 5.656, 12.19], [4.705, 4.616, 12.64], [2.218, 6.14, 11.033], [3.029, 1.208, 6.681], [1.091, 0.725, 15.762], [5.102, 10.163, 15.033], [8.335, 4.948, 16.656], [3.467, 3.672, 12.228], [7.755, 9.486, 5.484], [6.931, 1.698, 5.259], [6.309, 5.071, 12.237], [2.132, 7.749, 11.2], [6.109, 5.636, 7.891], [7.339, 0.576, 7.62], [8.809, 3.774, 10.335], [2.779, 5.827, 8.497], [5.842, 5.8, 6.304], [6.678, 1.872, 8.387], [9.803, 2.257, 8.064], [6.895, 0.259, 6.061], [4.33, 8.949, 9.599], [3.907, 2.087, 12.282], [10.5, 1.522, 14.91], [10.271, 7.116, 8.276], [10.006, 3.238, 6.746], [0.37, 1.923, 10.639], [6.814, 3.5, 12.132], [5.298, 10.439, 6.063], [5.891, 5.549, 10.679], [7.78, 2.736, 11.128], [10.113, 4.796, 7.191], [2.876, 5.554, 6.897], [8.895, 7.682, 8.935], [7.002, 1.973, 9.941], [8.893, 8.895, 19.318], [4.682, 10.075, 10.779], [9.713, 8.853, 11.481], [0.503, 1.64, 13.34], [8.03, 8.326, 7.73], [3.134, 3.886, 10.624], [1.516, 6.285, 6.312], [8.718, 8.344, 12.615], [10.19, 1.328, 11.986], [4.183, 9.732, 8.229], [8.62, 1.66, 11.976], [0.881, 2.665, 6.096], [4.234, 6.1, 6.174], [9.051, 8.854, 10.009], [2.336, 4.139, 13.314], [2.837, 8.416, 9.909], [2.279, 5.027, 9.862], [3.01, 3.944, 6.704], [10.464, 6.344, 6.853], [6.355, 4.455, 5.489], [4.367, 0.51, 7.267], [4.188, 6.307, 16.392], [10.379, 10.249, 11.845], [6.292, 6.368, 9.361], [2.219, 2.569, 7.015], [7.271, 3.165, 5.903], [0.359, 2.775, 9.294], [5.454, 7.784, 9.459], [9.401, 7.14, 5.846], [5.075, 1.674, 8.169], [7.154, 7.288, 21.006], [9.165, 10.037, 24.313], [1.621, 8.664, 16.145], [2.287, 1.263, 18.429], [5.664, 8.573, 22.919], [2.472, 6.943, 16.976], [2.164, 0.796, 22.733], [2.165, 3.321, 22.921], [7.415, 0.83, 24.688], [0.608, 4.678, 14.253], [6.346, 6.144, 13.551], [2.055, 9.732, 20.235], [7.414, 7.455, 23.209], [3.913, 6.081, 24.68], [10.235, 4.022, 12.553], [7.498, 2.885, 19.04], [2.165, 10.038, 24.314], [3.916, 8.889, 24.74], [9.163, 0.79, 22.73], [5.797, 7.469, 16.809], [7.259, 2.305, 21.068], [3.928, 4.765, 20.437], [9.597, 5.22, 17.774], [5.087, 9.736, 20.022], [5.689, 1.099, 20.641], [3.915, 0.831, 24.684], [2.165, 8.571, 22.922], [6.571, 0.262, 15.429], [5.665, 6.047, 22.728], [3.476, 8.562, 19.666], [3.914, 2.206, 23.213], [9.164, 3.316, 22.924], [5.665, 4.79, 24.309], [7.412, 3.64, 24.739], [3.913, 7.457, 23.211], [2.185, 5.804, 20.677], [7.414, 8.889, 24.736], [2.519, 0.025, 16.908], [3.896, 1.907, 21.074], [0.416, 3.638, 24.739], [7.069, 4.726, 19.778], [5.666, 10.039, 24.313], [9.166, 8.568, 22.921], [0.412, 6.079, 24.689], [6.868, 8.708, 19.608], [3.864, 7.238, 21.123], [9.168, 6.04, 22.728], [2.126, 1.175, 20.463], [2.159, 6.045, 22.73], [3.915, 3.64, 24.739], [2.353, 6.886, 18.951], [8.277, 6.882, 13.98], [0.414, 7.451, 23.214], [5.911, 1.865, 18.822], [5.58, 5.802, 20.548], [10.33, 6.434, 13.367], [0.415, 8.887, 24.741], [7.414, 6.082, 24.68], [3.501, 8.81, 17.67], [2.164, 4.789, 24.312], [7.413, 2.203, 23.214], [0.664, 7.087, 21.138], [0.88, 4.564, 19.668], [0.415, 2.203, 23.213], [5.664, 3.323, 22.919], [2.907, 8.266, 12.508], [1.695, 6.492, 14.952], [0.458, 1.945, 21.057], [5.667, 0.797, 22.732], [9.165, 4.788, 24.313], [0.412, 0.828, 24.684], [4.818, 8.602, 15.292], [9.664, 5.28, 11.282], [9.229, 6.232, 20.198], [0.751, 8.128, 14.42], [3.578, 0.195, 12.227], [5.012, 10.384, 13.38], [4.02, 6.588, 13.899], [8.093, 9.821, 16.097], [7.299, 8.234, 15.246], [1.64, 4.954, 16.898], [0.544, 7.953, 11.234], [9.657, 7.977, 15.36], [8.926, 1.335, 19.073], [8.964, 5.227, 15.164], [9.105, 0.689, 14.914], [0.531, 3.874, 17.941], [9.301, 0.044, 20.43], [7.869, 3.484, 17.114], [7.206, 6.079, 16.88], [3.982, 0.577, 15.74], [7.412, 10.267, 20.83], [6.684, 9.122, 17.605], [5.468, 7.195, 18.934]]}, "structure_after_r2SCAN": {"cell_angstrom": [10.5, 10.5, 30.0], "elements": "O Si O O O O O O O O O O O Si Si Si O O Si Si O O O O Si Si O Si Si O Si O Si O O O O Si O Si Si O O O Si O O O O O Si O O O O O O O Si O Si O Si O O Si Si Si Si O O O O Hf O O O Hf O O O Hf O O Hf O O Hf Hf O O Hf O O O O Hf O O O O Hf Hf O Hf O Hf Hf O Hf O O O Hf O O Hf O O Hf O O O Hf Hf O Hf O O O O Hf Hf O O Hf O O O O O Hf O O Te Sr Te Te O Sr Te O O O O O O O Te Te O O O O O O", "tags": "1001100011101111001100100000111001101100011111010110100111100001110011001211212221112211222111111221212222212112122211212211211122122112211122211111111111111111111111", "positions_angstrom": [[0.119, 2.824, 15.44], [8.002, 7.991, 6.145], [7.133, 3.147, 7.516], [7.934, 6.514, 9.506], [0.772, 4.366, 9.7], [8.863, 3.274, 5.608], [6.727, 7.056, 5.759], [1.797, 2.548, 8.595], [8.049, 5.576, 12.169], [4.727, 4.492, 12.6], [2.304, 6.077, 11.048], [3.029, 1.208, 6.681], [0.998, 0.346, 15.721], [5.05, 9.993, 15.044], [8.407, 4.69, 16.574], [3.506, 3.537, 12.156], [7.755, 9.486, 5.484], [6.931, 1.698, 5.259], [6.324, 4.972, 12.223], [2.164, 7.687, 11.183], [6.109, 5.636, 7.891], [7.339, 0.576, 7.62], [8.874, 3.696, 10.32], [2.779, 5.827, 8.497], [5.842, 5.8, 6.304], [6.678, 1.872, 8.387], [9.803, 2.257, 8.064], [6.895, 0.259, 6.061], [4.328, 8.916, 9.586], [3.976, 1.963, 12.169], [10.48, 1.275, 14.904], [10.271, 7.116, 8.276], [10.006, 3.238, 6.746], [0.427, 1.843, 10.627], [6.873, 3.419, 12.122], [5.298, 10.439, 6.063], [5.912, 5.501, 10.673], [7.834, 2.664, 11.107], [10.113, 4.796, 7.191], [2.876, 5.554, 6.897], [8.895, 7.682, 8.935], [7.006, 1.939, 9.931], [8.944, 8.577, 19.279], [4.682, 10.0, 10.792], [9.753, 8.753, 11.512], [0.505, 1.512, 13.347], [8.03, 8.326, 7.73], [3.198, 3.818, 10.556], [1.516, 6.285, 6.312], [8.823, 8.186, 12.669], [10.226, 1.23, 11.963], [4.183, 9.732, 8.229], [8.651, 1.537, 11.908], [0.881, 2.665, 6.096], [4.234, 6.1, 6.174], [9.053, 8.81, 10.051], [2.34, 3.937, 13.221], [2.835, 8.368, 9.878], [2.323, 4.98, 9.856], [3.01, 3.944, 6.704], [10.464, 6.344, 6.853], [6.355, 4.455, 5.489], [4.367, 0.51, 7.267], [4.23, 6.074, 16.299], [10.432, 10.151, 11.835], [6.304, 6.345, 9.367], [2.219, 2.569, 7.015], [7.271, 3.165, 5.903], [0.353, 2.759, 9.315], [5.454, 7.754, 9.447], [9.401, 7.14, 5.846], [5.075, 1.674, 8.169], [7.197, 6.965, 20.957], [9.223, 9.69, 24.273], [1.587, 8.336, 16.2], [2.224, 1.021, 18.392], [5.723, 8.226, 22.88], [2.508, 6.615, 16.96], [2.223, 0.449, 22.693], [2.224, 2.974, 22.881], [7.474, 0.483, 24.649], [0.615, 4.411, 14.23], [6.35, 6.008, 13.562], [2.11, 9.421, 20.136], [7.472, 7.108, 23.169], [3.971, 5.734, 24.64], [10.212, 3.848, 12.518], [7.533, 2.566, 19.01], [2.224, 9.691, 24.274], [3.974, 8.542, 24.7], [9.221, 0.444, 22.69], [5.826, 7.227, 16.746], [7.306, 1.988, 21.008], [3.991, 4.437, 20.38], [9.686, 4.985, 17.659], [5.151, 9.41, 19.972], [5.736, 0.769, 20.605], [3.973, 0.484, 24.644], [2.223, 8.224, 22.882], [6.476, 0.151, 15.514], [5.724, 5.7, 22.688], [3.537, 8.247, 19.615], [3.973, 1.859, 23.174], [9.223, 2.969, 22.884], [5.723, 4.443, 24.27], [7.47, 3.294, 24.699], [3.972, 7.11, 23.171], [2.249, 5.474, 20.648], [7.472, 8.542, 24.696], [2.448, -0.27, 16.932], [3.951, 1.574, 21.026], [0.474, 3.291, 24.699], [7.119, 4.422, 19.716], [5.724, 9.692, 24.273], [9.225, 8.221, 22.881], [0.47, 5.732, 24.649], [6.931, 8.39, 19.574], [3.927, 6.911, 21.069], [9.226, 5.693, 22.688], [2.171, 0.86, 20.437], [2.217, 5.698, 22.69], [3.974, 3.293, 24.699], [2.451, 6.559, 18.918], [8.295, 6.696, 14.019], [0.473, 7.104, 23.174], [5.962, 1.536, 18.775], [5.627, 5.479, 20.509], [10.346, 6.197, 13.314], [0.474, 8.54, 24.701], [7.472, 5.735, 24.641], [3.533, 8.539, 17.62], [2.223, 4.442, 24.272], [7.472, 1.856, 23.175], [0.733, 6.761, 21.082], [0.898, 4.287, 19.611], [0.474, 1.856, 23.173], [5.723, 2.976, 22.879], [2.944, 8.225, 12.48], [1.686, 6.211, 14.92], [0.52, 1.644, 21.016], [5.726, 0.45, 22.692], [9.223, 4.441, 24.273], [0.471, 0.481, 24.645], [4.844, 8.411, 15.256], [9.703, 5.215, 11.338], [9.29, 5.917, 20.174], [0.73, 7.874, 14.491], [3.577, 0.096, 12.231], [4.98, 10.272, 13.401], [4.005, 6.454, 13.839], [8.022, 9.717, 16.092], [7.336, 8.204, 15.107], [1.736, 4.628, 16.896], [0.574, 7.849, 11.222], [9.675, 7.609, 15.429], [8.963, 1.0, 19.024], [9.031, 4.918, 15.062], [9.035, 0.526, 14.838], [0.563, 3.59, 17.898], [9.35, -0.284, 20.376], [7.931, 3.25, 17.092], [7.3, 5.882, 16.642], [3.855, 0.328, 15.724], [7.477, 9.948, 20.796], [6.73, 8.863, 17.56], [5.545, 6.887, 18.838]]}, "run_times": ["melt and quench of 2 cells with the learned potential PET-MAD, 64 runs (166 atoms): 2,461 to 4,590 s each on 4 vCPUs (AMD EPYC, Intel Xeon).", "r²SCAN relaxation, 128 runs (166 atoms): 135 to 1,340 s each on 16 vCPUs (AMD EPYC, Intel Xeon).", "HSE06 single point, 3 runs (166 atoms): 553 to 999 s each on 16 vCPUs (AMD EPYC, Intel Xeon)."]}